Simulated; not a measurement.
{"formula": "Mg2NiPdGe2", "space_group": "Ibam", "property": "electric field gradients and quadrupole couplings", "method": {"name": "r²SCAN", "program": "our DFT code", "known_error": "In our tests on 74 crystals, 83 quadrupole couplings of various elements lay typically 10% from the measured ones, and within 25% four times in five, though small ones can be far off."}, "notes": ["The gradients are for atoms at rest. Vzz is the tensor's principal value of largest size. A coupling is the size of eQVzz/h, for the isotope's tabulated quadrupole moment Q (Stone, IAEA, INDC(NDS)-0833, 2021).", "The gradient at Pd is what is left of large parts that cancel. In our repeats of gradients over 0.3 × 10²¹ V/m² that passed our other checks, our DFT code's and VASP's sizes differed by over a quarter at 3 of 36 sites of Pd and 12 of 55 of Pt.", "The gradient at Ni is less sure than the known error says. In our repeats of gradients over 0.3 × 10²¹ V/m² that passed our other checks, our DFT code's and VASP's sizes differed by over a quarter at 17 of 48 sites of Ni and 12 of 44 of Ir, against 4% of all others."], "caution": "Some of these results are doubtful; see the notes after them.", "values": {"sites": {"Mg": {"Vzz_1e21_V_per_m2": -1.06, "asymmetry": 0.05, "Vzz_axis": "along b (towards a neighbouring Ge)", "isotope": "25Mg", "quadrupole_coupling_size_MHz": 5.11, "highest_NQR_line_MHz": 1.53}, "Ni": {"Vzz_1e21_V_per_m2": 1.0, "asymmetry": 0.5, "isotope": "61Ni", "quadrupole_coupling_size_MHz": 3.91, "highest_NQR_line_MHz": 2.03}, "Pd": {"Vzz_1e21_V_per_m2": 2.75, "asymmetry": 0.49, "isotope": "105Pd", "quadrupole_coupling_size_MHz": 44.0, "highest_NQR_line_MHz": 12.6}, "Ge": {"Vzz_1e21_V_per_m2": -4.74, "asymmetry": 0.16, "isotope": "73Ge", "quadrupole_coupling_size_MHz": 22.5, "highest_NQR_line_MHz": 3.74}}}, "structure": {"cell": {"a": 5.708, "b": 12.301, "c": 5.688}, "sites": [["Mg", "8j", 0.2411, 0.3415, 0], ["Ni", "4a", 0, 0, 0.25], ["Pd", "4b", 0.5, 0, 0.25], ["Ge", "8j", 0.2247, 0.119, 0]], "relaxed_in": "r²SCAN", "starting_structure": "a calculated one from the Alexandria database"}, "ground_state": {"method": "r²SCAN", "program": "our DFT code", "energy_above_hull_meV_per_atom": 55, "magnetic_order": "none"}, "notes_on_the_results": {"notes": ["Among the atoms of Mg, Vzz lies along 2 different directions.", "At Ni, Pd and Ge, a coarser mesh of k-points may change the gradient by up to a quarter, or by 0.04 × 10²¹ V/m² where it is small."]}, "run_times": {"this_property": ["Our DFT code, r²SCAN single point with electric field gradients (12 atoms, 972 k-points): 21 s on 16 vCPUs (Intel Xeon).", "Our DFT code, r²SCAN single point with electric field gradients (12 atoms, 432 k-points): 34 s on 4 vCPUs (AMD EPYC).", "Together these used 7.9 vCPU-minutes."]}}